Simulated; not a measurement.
{"formula": "HfZr2Ir2PdAl3", "space_group": "Amm2", "property": "Bader charges", "method": {"name": "r²SCAN, with Bader's analysis of the density", "program": "our DFT code", "known_error": "In our tests on over 100 crystals, our DFT code's and VASP's mean charges of an element differed by 0.01 e in the median, and by about 0.3 e at most, in perchlorates, where our DFT code's match a calculation with all the electrons."}, "notes": ["A Bader charge is not an oxidation state: in a salt it's usually smaller, and in an alloy it also counts how the atoms share the space.", "Our own script averages the atoms' charges, and gives any maximum of the density on a bond between two like atoms of a non-metal or metalloid to those atoms.", "Electrons between the atoms, as in an electride, count as an atom's unless the density has a maximum there.", "The values leave out spin–orbit coupling."], "structure": {"cell": {"a": 3.458, "b": 12.462, "c": 7.223}, "sites": [["Hf", "2a", 0, 0, 0], ["Zr", "4d", 0, 0.2036, 0.3889], ["Ir", "4e", 0.5, 0.1655, 0.0921], ["Pd", "2a", 0, 0, 0.5944], ["Al", "2b", 0.5, 0, 0.3318], ["Al", "4e", 0.5, 0.1301, 0.7241]], "relaxed_in": "r²SCAN", "starting_structure": "a calculated one from the Open Quantum Materials Database"}, "values": {"mean_charges_e": {"Hf": 1.71, "Zr": 1.66, "Ir": -3.09, "Pd": -3.06, "Al": 1.4}, "mean_basin_volumes_Å3": {"Hf": 13.5, "Zr": 13.6, "Ir": 29.3, "Pd": 28.7, "Al": 9.2}}, "ground_state": {"method": "r²SCAN", "program": "our DFT code", "energy_above_hull_meV_per_atom": 12, "magnetic_order": "none"}, "run_times": {"this_property": ["Our DFT code, r²SCAN single point with Bader charges (9 atoms, 576 k-points): 65 s on 4 vCPUs (AMD EPYC)."]}}